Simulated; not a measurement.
{"formula": "PtAgZn2", "space_group": "Pmmm", "property": "relaxed structure and formation energy", "method": {"name": "r²SCAN", "program": "our DFT code", "known_error": "On alloys and other crystals with few anions or none in our tests, it missed measured formation enthalpies by 0.05 eV per atom and volumes by 1.5% on average. Its competing phases and elements may have used any of our builds. Put on one zero, their energies agreed within 0.13 meV per atom in nine of ten, but about one magnetic run in fifty ended in another state."}, "notes": ["A learned potential took the relaxation's first steps, and DFT finished it. No distortion of lower symmetry was looked for, except any that an order of spins or orbitals brings, so the crystal may be unstable against one.", "The values with spin–orbit coupling rest on a further run, with no atom moved. All the others leave it out. In our tests on six compounds, our DFT code and VASP differed by 0.01 eV per atom on average in the coupling's effect on the formation energy.", "The hull is built from a list of measured and predicted phases of these elements, in the same method. Most of those were relaxed by a learned potential and then loosely by DFT, which in a few left the potential's cell as it was.", "In our tests the cohesive energies of 22 transition metals missed by 0.4 eV per atom on average, and a compound carries its elements' errors in proportion.", "The states at the Fermi level are averaged over about 0.1 eV.", "The formation energy is relative to fcc Pt, fcc Ag and hcp Zn."], "values": {"formation_energy_eV_per_atom": -0.33, "energy_above_hull_meV_per_atom": 54, "cohesive_energy_eV_per_atom": 3.2, "band_gap_eV": 0.0, "states_at_fermi_level_per_eV_per_atom": 0.28, "unenhanced_sommerfeld_coefficient_mJ_per_K2_per_mol_of_atoms": 0.65, "density_g_per_cm3": 12.11, "volume_Å3_per_atom": 14.87, "magnetic_order": "none", "formation_energy_with_spin_orbit_eV_per_atom": -0.313, "band_gap_with_spin_orbit_eV": 0.0, "states_at_fermi_level_with_spin_orbit_per_eV_per_atom": 0.28, "dimensions_of_bonding": 3, "is_polar": false, "nearest_neighbours_Å": {"Pt–Zn": 2.66, "Ag–Zn": 2.76}, "neighbours": {"Pt": "8 Zn at 2.66 Å, 2 Pt at 2.84 Å and 2 Ag at 2.95 Å [cuboctahedron]", "Ag": "8 Zn at 2.76 Å, 2 Ag at 2.84 Å and 2 Pt at 2.95 Å [cuboctahedron]", "Zn": "4 Pt at 2.66 Å, 4 Zn (1 at 2.76, 2 at 2.84 and 1 at 3.14 Å) and 4 Ag at 2.76 Å"}, "lowest_mixture_of_other_formulas": [{"formula": "PtZn2", "space_group": "Cmcm", "share_of_atoms": 0.75, "formation_energy_eV_per_atom": -0.512, "structure_is_from": "Alexandria"}, {"formula": "Ag", "share_of_atoms": 0.25}], "energy_above_that_mixture_meV_per_atom": 54}, "structure": {"cell": {"a": 2.843, "b": 3.552, "c": 5.892}, "sites": [["Pt", "1a", 0, 0, 0], ["Ag", "1c", 0, 0, 0.5], ["Zn", "2t", 0.5, 0.5, 0.234]], "relaxed_in": "r²SCAN", "before_relaxation": {"source": "a calculated one from the Alexandria database", "space_group": "Pmmm", "cell": {"a": 2.9, "b": 3.597, "c": 5.901}, "sites": [["Pt", "1a", 0, 0, 0], ["Ag", "1c", 0, 0, 0.5], ["Zn", "2t", 0.5, 0.5, 0.2337]]}}, "notes_on_the_results": {"notes": ["Another structure of this formula, one built by analogy in space group Fm-3m, lies 16 meV per atom below the crystal. That structure has a formation energy of −0.346 eV per atom and 14.7 Å³ per atom, and is listed with 4 atoms in its primitive cell. On its own mesh of k-points, that structure's gap is zero in r²SCAN.", "No lower state came from starting with parallel spins."]}, "run_times": {"relaxation_and_ground_state": ["The learned potential PET-MAD, first guess at the structure, which DFT may not use (4 atoms): 8 s on 4 vCPUs (AMD EPYC).", "Our DFT code, r²SCAN single point, 4 runs (4 atoms): from 5 s (144 k-points, spin-polarised) to 16 s (504 k-points, spin-polarised, light settings) on 4 vCPUs, summing to 43 s.", "Our DFT code, r²SCAN relaxation (4 atoms, 640 k-points, 5 steps): 26 s on 4 vCPUs (Intel Xeon).", "Our DFT code, r²SCAN relaxation (4 atoms, 3,328 k-points, 6 steps): 26 s on 16 vCPUs (Intel Xeon).", "Our DFT code, r²SCAN single point with band energies (4 atoms, 720 k-points, bands at 559 k-points): 11 s on 4 vCPUs (AMD EPYC).", "Our DFT code, r²SCAN single point with density of states (4 atoms, 2,744 k-points): 29 s on 4 vCPUs (Intel Xeon).", "Our DFT code, r²SCAN+SOC single point with density of states (4 atoms, 2,744 k-points): 38 s on 16 vCPUs (Intel Xeon).", "Together these used 25 vCPU-minutes."]}}